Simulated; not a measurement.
{"reaction": "Sn(NMe2)(OiPr)3 → Sn(NMe2)(OiPr)2 + OiPr", "what": "Loss of OiPr from (dimethylamido)triisopropoxotin as a radical, in the gas", "ligands": {"NMe2": "dimethylamido", "OiPr": "isopropoxo"}, "about": "Each species is calculated as one uncharged molecule in vacuum, in its lowest form found, whatever its form in a real solid, liquid or vapour. Molecules are chosen to fill series, and some have never been made.", "series": ["Loss of OiPr from M(NMe2)(OiPr)3 as a radical, in the gas", "Loss of X from Sn(NMe2)X3 as a radical, in the gas", "Loss of OiPr from Sn(OiPr)3Z as a radical, in the gas", "Loss of OiPr from Sn(OiPr)ₙ(NMe2)₄₋ₙ as a radical, in the gas"], "method": {"program": "The DFT code, in Gaussian basis sets, with all electrons and scalar relativity (X2C).", "structures": "Shapes, conformers and spins were searched with the learned potential OrbMol-v2. The lowest few of each spin were then relaxed in PBE0-D3(BJ), which also gave the harmonic vibrations. That used x2c-TZVPPall on C and H, and the energies' basis on other atoms.", "energies": "Single points on those structures, each with a search for lower electronic states, in x2c-TZVPPall (quadruple zeta from K on) with added diffuse functions, and with no counterpoise correction. Open shells are unrestricted, and so is a singlet where that lowers it. Each species has the spin that is lowest in ωB97M-V, which is the main method. ωB97M(2) is a double hybrid.", "thermal_terms": "An ideal gas at 1 bar, of rigid rotors with PBE0-D3(BJ)'s unscaled harmonic vibrations. The entropy of modes under about 100 cm⁻¹ is damped by Grimme's formula. Only one conformer counts, so entropies and free energies of floppy molecules are rough. All the methods share these terms, and the spin–orbit shift.", "charges_and_bond_orders": "Intrinsic charges and spin populations come from the DFT code's own form of intrinsic atomic orbitals, and bond orders are Wiberg–Mayer indices in similar orbitals.", "spin_orbit_coupling": "Its shift is that of self-consistent two-component PBE0, in a triple-zeta basis with spin–orbit core potentials on heavy atoms. A light degenerate radical has its first-order lowering instead, and a free F, Cl or Br atom has its hydride's shift plus that lowering (an atom's from the DFT code's built-in PBE atom)."}, "check_against_measurements": "This reaction counts as unchecked, as the check had too few cases like it. On 36 measured main-group bond enthalpies (nearly all to H, halogens or alkyls, and none of them to Ga or In), ωB97M-V is off by a mean of 10 kJ/mol (3.1%), and passes the marks that were set beforehand.", "check_of_the_search": "Of 139 random reactions that were searched again, with 2.5 times the effort and other random starts, 0 of 263 species and 2 of 32 saddles came out over 4 kJ/mol lower. The largest fall in a barrier was 41 kJ/mol (13%). The reaction enthalpies moved by a mean of 0.1 kJ/mol (0.04%). That leaves out 1 whose repeat hadn't ended.", "products_less_reactants": {"enthalpy_at_298_K_kJ_per_mol": {"ωB97M-V": 318.6, "PBE0-D3(BJ)": 288.4, "r²SCAN-D4": 269.8, "ωB97M(2)": 325.4}, "agreement": "The 4 values agree on its sign. They span 56 kJ/mol, or 17% of ωB97M-V's.", "no_value": {"CCSD(T)": "Its runs in the two bases took different reference determinants, or differ too much to be combined."}, "its_parts_kJ_per_mol": {"ωB97M-V electronic energy": 332.5, "spin–orbit shift": -0.2, "PBE0-D3(BJ) zero-point energy": -15.9, "heating to 298 K": 2.1}, "PBE0-D3(BJ)_entropy_at_298_K_J_per_mol_K": 221, "ωB97M-V_Gibbs_energy_at_1_bar_kJ_per_mol": {"298 K": 253, "500 K": 206, "700 K": 159}, "D3(BJ)_dispersion's_part_of_PBE0's_value_kJ_per_mol": 24.0}, "the_broken_bond_in_PBE0-D3(BJ)": {"ligand": "OiPr", "distances_Å": {"Sn–O": 1.962}, "bond_order": 0.71, "relaxed_force_constant_N_per_m": 302, "ligand's_intrinsic_charge_e": -0.45, "ligand's_Bader_charge_e": -0.62, "electronic_energy_to_part_the_unrelaxed_fragments_kJ_per_mol": 322, "their_relaxation_afterwards_kJ_per_mol": {"the rest": -16, "the ligand": -5}}, "ceilings_on_the_rate": {"method": "A rough ceiling, as no path was searched: the equilibrium constant, times the rate at which the two products would rejoin if every collision of hard spheres 5 Å across did so, and at most kT/h. A barrier to rejoining, a change of spin or the need to line up makes the real rate lower, perhaps by powers of ten. It's the forward rate alone, in the high-pressure limit, so a small molecule at a reactor's pressure can be far slower, and a surface far faster. The rates aren't checked against measurements, and an error of 10 kJ/mol changes one 8-fold at 300 °C. The methods share their entropies, whose error can be tenfold too, and isn't in the spread.", "200 °C": {"log10_of_the_rate_per_s": {"ωB97M-V": -13.7, "PBE0-D3(BJ)": -10.4, "r²SCAN-D4": -8.3, "ωB97M(2)": -14.4}, "spread_across_methods_in_powers_of_ten": 6.1, "in_ωB97M-V": {"set_by": "the products' parting", "ΔH_kJ_per_mol": 318, "log10_of_the_prefactor_of_exp(−ΔH/RT)_per_s": 21.4}}, "300 °C": {"log10_of_the_rate_per_s": {"ωB97M-V": -7.5, "PBE0-D3(BJ)": -4.8, "r²SCAN-D4": -3.1, "ωB97M(2)": -8.1}, "spread_across_methods_in_powers_of_ten": 5.1, "in_ωB97M-V": {"set_by": "the products' parting", "ΔH_kJ_per_mol": 317, "log10_of_the_prefactor_of_exp(−ΔH/RT)_per_s": 21.3}}, "400 °C": {"log10_of_the_rate_per_s": {"ωB97M-V": -3.2, "PBE0-D3(BJ)": -0.8, "r²SCAN-D4": 0.6, "ωB97M(2)": -3.7}, "spread_across_methods_in_powers_of_ten": 4.3, "in_ωB97M-V": {"set_by": "the products' parting", "ΔH_kJ_per_mol": 316, "log10_of_the_prefactor_of_exp(−ΔH/RT)_per_s": 21.3}}}, "species": [{"species": "Sn(NMe2)(OiPr)3", "name": "(dimethylamido)triisopropoxotin", "formula": "C11H27NO3Sn", "spin": "singlet", "starts_relaxed": {"by the learned potential": 64, "by DFT, until clearly higher": 2}, "in_PBE0-D3(BJ)": {"bonds_to_the_centre": [{"ligand": "NMe2", "count": 1, "distances_Å": {"Sn–N": 2.0}, "bond_order": 0.81, "relaxed_force_constant_N_per_m": 277, "ligand's_intrinsic_charge_e": -0.33}, {"ligand": "OiPr", "count": 2, "distances_Å": {"Sn–O": 1.962}, "bond_order": 0.71, "relaxed_force_constant_N_per_m": 302, "ligand's_intrinsic_charge_e": -0.45}, {"ligand": "OiPr", "count": 1, "distances_Å": {"Sn–O": 1.95}, "bond_order": 0.75, "relaxed_force_constant_N_per_m": 322, "ligand's_intrinsic_charge_e": -0.44}], "angles_degrees": {"N–Sn–O": [102, 106, 120], "O–Sn–O": [106, 107, 115]}, "centre's_charge_e": {"intrinsic": 1.7, "Bader": 2.38}, "dipole_moment_D": 0.91, "highest_filled_level_eV": -6.31, "orbital_gap_eV": 5.61, "zero_point_energy_kJ_per_mol": 987.2, "entropy_at_298_K_J_per_mol_K": 668, "strongest_harmonic_infrared_bands_[cm⁻¹,km/mol]": [[995, 276], [1151, 152], [1165, 159], [2969, 204], [3019, 157]], "atoms_Å": "Sn 0.000 0.000 0.000; C -2.139 0.070 2.089; N -1.846 0.321 0.701; C -2.976 0.119 -0.175; H -2.928 0.750 2.433; H -2.483 -0.957 2.283; H -1.259 0.250 2.710; H -3.375 -0.905 -0.134; H -2.701 0.340 -1.208; H -3.790 0.800 0.104; C 2.718 -2.216 0.900; C 1.263 -2.611 0.735; C 0.506 -2.546 2.047; O 0.641 -1.834 -0.274; H 3.221 -2.875 1.611; H 2.792 -1.190 1.268; H 3.239 -2.283 -0.056; H 1.217 -3.642 0.361; H 0.572 -1.540 2.475; H 0.928 -3.238 2.779; H -0.545 -2.803 1.900; C 2.260 0.535 -2.395; C 0.808 0.534 -2.831; C 0.410 -0.770 -3.492; O -0.066 0.846 -1.756; H 2.518 1.476 -1.908; H 2.450 -0.286 -1.696; H 2.923 0.397 -3.252; H 0.662 1.351 -3.549; H 1.016 -0.955 -4.382; H 0.549 -1.604 -2.800; H -0.639 -0.737 -3.793; C 1.473 3.154 0.660; C 1.015 2.169 1.718; C 1.767 2.342 3.021; O 1.225 0.830 1.286; H 2.535 3.010 0.450; H 0.916 3.016 -0.270; H 1.322 4.183 0.996; H -0.055 2.334 1.908; H 2.835 2.177 2.861; H 1.628 3.349 3.420; H 1.418 1.623 3.764"}}, {"species": "Sn(NMe2)(OiPr)2", "name": "(dimethylamido)diisopropoxotin", "formula": "C8H20NO2Sn", "spin": "doublet", "⟨S²⟩_in_ωB97M-V": 0.768, "starts_relaxed": {"by the learned potential": 40, "by DFT, until clearly higher": 2}, "in_PBE0-D3(BJ)": {"bonds_to_the_centre": [{"ligand": "NMe2", "count": 1, "distances_Å": {"Sn–N": 2.135}, "bond_order": 0.82, "relaxed_force_constant_N_per_m": 67, "ligand's_intrinsic_charge_e": -0.04}, {"ligand": "OiPr", "count": 1, "distances_Å": {"Sn–O": 2.003}, "bond_order": 0.69, "relaxed_force_constant_N_per_m": 236, "ligand's_intrinsic_charge_e": -0.49}, {"ligand": "OiPr", "count": 1, "distances_Å": {"Sn–O": 1.986}, "bond_order": 0.73, "relaxed_force_constant_N_per_m": 260, "ligand's_intrinsic_charge_e": -0.5}], "angles_degrees": {"N–Sn–O": [94, 96], "O–Sn–O": [103]}, "centre's_charge_e": {"intrinsic": 1.03, "Bader": 1.5}, "centre's_intrinsic_spin_population": 0.28, "dipole_moment_D": 3.16, "highest_filled_level_eV": -6.28, "orbital_gap_eV": 2.63, "zero_point_energy_kJ_per_mol": 723.4, "entropy_at_298_K_J_per_mol_K": 588, "strongest_harmonic_infrared_bands_[cm⁻¹,km/mol]": [[994, 111], [1149, 166], [1165, 142], [2989, 196], [3126, 160]], "atoms_Å": "Sn 0.000 0.000 0.000; C -1.516 -0.417 2.670; N -1.603 -0.644 1.255; C -2.351 -1.813 0.892; H -2.526 -0.248 3.067; H -1.098 -1.274 3.214; H -0.912 0.468 2.872; H -2.368 -1.926 -0.192; H -3.384 -1.699 1.243; H -1.957 -2.731 1.350; C -2.019 -0.565 -3.731; C -0.768 -0.434 -2.883; C 0.276 0.435 -3.563; O -1.149 0.102 -1.638; H -2.754 -1.198 -3.232; H -2.467 0.420 -3.884; H -1.790 -0.999 -4.707; H -0.341 -1.442 -2.751; H 1.175 0.518 -2.946; H -0.119 1.440 -3.722; H 0.568 0.019 -4.530; C -1.279 3.681 1.488; C -1.009 2.795 0.287; C -0.589 3.602 -0.926; O 0.011 1.878 0.645; H -0.370 4.219 1.766; H -2.062 4.411 1.268; H -1.596 3.082 2.344; H -1.935 2.257 0.036; H -0.426 2.943 -1.779; H 0.340 4.136 -0.715; H -1.356 4.332 -1.199"}}, {"species": "OiPr", "name": "isopropoxyl radical", "formula": "C3H7O", "smiles": "CC(C)[O]", "spin": "doublet", "⟨S²⟩_in_ωB97M-V": 0.754}], "run_times": ["search over shapes, conformers and spins, with the learned potential OrbMol-v2, 3 runs (11 to 43 atoms): 14 to 763 s each on 4 vCPUs (AMD EPYC).", "PBE0-D3(BJ) relaxations and vibrations, in the DFT code, 2 runs (32 to 43 atoms): 824 to 1,075 s each on 16 vCPUs (AMD EPYC).", "single points in four functionals, with PBE0's charges and bond orders, in the DFT code, 2 runs (32 to 43 atoms): 178 to 748 s each on 16 vCPUs (AMD EPYC, Intel Xeon).", "PBE0-D3(BJ) relaxations and vibrations, in the DFT code (11 atoms): 35 s on 4 vCPUs (AMD EPYC).", "single points in four functionals, with PBE0's charges and bond orders, in the DFT code (11 atoms): 49 s on 4 vCPUs (AMD EPYC).", "PBE0 single points without and with spin–orbit coupling, in the DFT code, 2 runs (32 to 43 atoms): 39 to 194 s each on 16 vCPUs (AMD EPYC).", "CCSD(T) in a triple-zeta basis, and MP2 in a quadruple-zeta one, in the DFT code, 2 runs (32 to 43 atoms): 177 to 522 s each on one H200.", "CCSD(T), not tried on CPUs once it had given no value on a GPU: 1 s on 4 vCPUs (AMD EPYC).", "PBE0 single points without and with spin–orbit coupling, in the DFT code (11 atoms): 33 s on 4 vCPUs (AMD EPYC).", "CCSD(T) in a triple-zeta basis, and MP2 in a quadruple-zeta one, in the DFT code (11 atoms): 95 s on 8 vCPUs (AMD EPYC).", "PBE0-D3(BJ) single points of the two unrelaxed fragments, in the DFT code (32 atoms): 22 s on 16 vCPUs (AMD EPYC)."]}